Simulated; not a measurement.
{"formula": "C14H18I2N2P2", "space_group": "P2_1", "property": "orbital make-up of the electronic states", "method": {"name": "r²SCAN+rVV10, with Löwdin's projections of the states", "program": "our DFT code", "known_error": "In our tests on 61 crystals, our DFT code and VASP agreed within 0.05 eV on a centre and 1 point on a share nine times in ten, but another choice of orbitals often changes a share by 10 to 60% of itself, and typically moves a centre by 0.1 eV, or by 0.3 for an early metal's d and 0.7 for a metal's p."}, "notes": ["Our DFT code projects the states on free atoms' orbitals, made orthogonal by Löwdin's method, and our own script averages over energy, so counts and shares are approximate.", "A shell's centre is the mean energy of the middle 80% of its filled states, over all its element's atoms, and its marks are the means around their 10% and 90% points. Its count includes its share of the bonds, so a formally empty shell has one too.", "Energies are from the valence-band top, and states are counted down to −12 eV. A shell may have gaps between its marks, so its centre is a mean and needn't be a level. Weight in a distant band can pull a mark far out, and the centre too.", "The shares of the highest filled and the lowest empty state are means over any states that are degenerate with them. Those within 0.3 eV can differ, since a flatter band nearby can outweigh that state.", "The rest of the states lies in shells that aren't named, such as most elements' outer s, or in no orbital, as between the atoms.", "These states are calculated without spin–orbit coupling, which would split I 5p.", "The remaining notes are on the crystal's structure and ground state.", "In a crystal of molecules, the gap in r²SCAN+rVV10 was typically 35 to 45% narrower than by G₀W₀ in our tests.", "With spin–orbit coupling a gap in r²SCAN+rVV10 is usually too narrow, so it needn't be nearer the real one than the gap without."], "caution": "Some of these results are doubtful; see the notes after them.", "values": {"filled_shells": {"C 2p": {"electrons_per_atom": 2.9, "centre_eV": -5.47, "lower_mark_eV": -9.5, "upper_mark_eV": -2.1}, "H 1s": {"electrons_per_atom": 0.7, "centre_eV": -5.9, "lower_mark_eV": -10.1, "upper_mark_eV": -3.3}, "P 3p": {"electrons_per_atom": 2.5, "centre_eV": -4.46, "lower_mark_eV": -9.8, "upper_mark_eV": -0.8}, "N 2p": {"electrons_per_atom": 3.4, "centre_eV": -4.85, "lower_mark_eV": -8.9, "upper_mark_eV": -1.0}, "I 5p": {"electrons_per_atom": 5.3, "centre_eV": -1.07, "lower_mark_eV": -3.4, "upper_mark_eV": -0.2}}, "shares_within_0.3_eV_of_the_valence_band_top_percent": {"I 5p": 72, "C 2p": 11, "P 3p": 9, "N 2p": 4, "H 1s": 1, "the rest": 3}, "shares_within_0.3_eV_of_the_conduction_band_bottom_percent": {"C 2p": 55, "I 5p": 22, "P 3p": 14, "N 2p": 1, "H 1s": 1, "the rest": 8}, "shares_of_the_highest_filled_state_percent": {"I 5p": 56, "P 3p": 16, "C 2p": 15, "N 2p": 6, "H 1s": 1, "the rest": 4}, "shares_of_the_lowest_empty_state_percent": {"C 2p": 57, "I 5p": 23, "P 3p": 12, "H 1s": 1, "the rest": 7}}, "structure": {"cell": {"a": 7.321, "b": 8.836, "c": 13.45, "beta": 100.32}, "sites": [["C", "2a", 0.0116, 0, 0.1881], ["C", "2a", 0.022, 0.1479, 0.157], ["C", "2a", 0.0243, 0.4837, 0.535], ["C", "2a", 0.089, 0.6949, 0.9341], ["C", "2a", 0.11, 0.395, 0.8692], ["C", "2a", 0.1247, 0.2445, 0.8332], ["C", "2a", 0.2292, 0.1461, 0.4372], ["C", "2a", 0.2035, 0.594, 0.9932], ["C", "2a", 0.2184, 0.4418, 0.9627], ["C", "2a", 0.2402, 0.1427, 0.8921], ["C", "2a", 0.3355, 0.3345, 0.0204], ["C", "2a", 0.3431, 0.1885, 0.9859], ["C", "2a", 0.4251, 0.9188, 0.1989], ["C", "2a", 0.5022, 0.8972, 0.3824], ["H", "2a", 0.0361, 0.9703, 0.5449], ["H", "2a", 0.0808, 0.8114, 0.9581], ["H", "2a", 0.1028, 0.3825, 0.5611], ["H", "2a", 0.1155, 0.2278, 0.2015], ["H", "2a", 0.1343, 0.2426, 0.4252], ["H", "2a", 0.1179, 0.5815, 0.5449], ["H", "2a", 0.2556, 0.0287, 0.8645], ["H", "2a", 0.2912, 0.1377, 0.5172], ["H", "2a", 0.2852, 0.6298, 0.0646], ["H", "2a", 0.3385, 0.1633, 0.3932], ["H", "2a", 0.3119, 0.9365, 0.1355], ["H", "2a", 0.4182, 0.3674, 0.0926], ["H", "2a", 0.4334, 0.1075, 0.0308], ["H", "2a", 0.4428, 0.8772, 0.45], ["H", "2a", 0.4062, 0.4957, 0.6054], ["H", "2a", 0.4182, 0.2976, 0.6324], ["H", "2a", 0.4887, 0.8084, 0.1908], ["H", "2a", 0.4713, 0.5079, 0.8016], ["P", "2a", 0.0179, 0.2044, 0.7028], ["P", "2a", 0.1375, 0.9214, 0.3023], ["N", "2a", 0.1259, 0.0064, 0.4086], ["N", "2a", 0.3577, 0.9262, 0.2944], ["I", "2a", 0.2641, 0.5364, 0.2948], ["I", "2a", 0.3535, 0.8275, 0.6937]], "relaxed_in": "r²SCAN+rVV10", "starting_structure": "a measured one from the Crystallography Open Database"}, "ground_state": {"method": "r²SCAN+rVV10", "program": "our DFT code", "energy_above_hull_meV_per_atom": 170, "magnetic_order": "none"}, "notes_on_the_results": {"notes": ["What a shell has below the lowest energy that is counted, as in the 2s bands of N, O and F, is left out, so its count can be short. That limit may run through a band here, so the marks and centres of H 1s may depend on it.", "The remaining notes are on the crystal's structure and ground state.", "Its volume ends 7% smaller than in the measured structure from which it began. The calculation leaves out thermal and zero-point expansion."]}, "run_times": {"this_property": ["Our DFT code, r²SCAN+rVV10 single point with density of states (76 atoms, 36 k-points, 280-point k-mesh for the density of states): 11 min on 16 vCPUs (Intel Xeon)."]}}